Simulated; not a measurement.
{"formula": "Sr2Au3ZnAl4", "space_group": "P-4m2", "property": "optical response and colour of a metal", "method": {"name": "r²SCAN", "program": "dft", "known_error": "In our tests on 21 metals, its reflectance near 633 nm missed the measured one by 4 percentage points in the median, but by 19 to 28 in copper, TiN and AuAl₂, and in an earlier test by 38 in VN."}, "notes": ["The spectrum is that of independent particles, without local fields or spin–orbit coupling. The free electrons' damping isn't calculated, but taken as 0.1 eV. The transitions between bands are smeared by 0.1 eV, and their lifetimes, which would smooth peaks and dips, are left out.", "A reflectance is a flat surface's at normal incidence, and the colour is that of its mirror reflection in daylight. They and ε are means over polarisations. The film is free-standing and has that mean ε, and the sunlight is AM1.5G. The sphere is far smaller than the wavelength, and a value for a range is a mean over photon energy.", "r²SCAN puts the filled d bands of Au too high, so any transitions from them begin too low, in a true metal by some tenths of an eV.", "The lowest plasmon is taken as the first energy at which ε₁ rises through zero with an ε₂ under 2, or under 5 if that zero is sharp. The strongest peak of energy loss can lie far higher. Over 8 eV ε₁ often grazes zero, so the plasmon can be many eV wide, and another zero could have counted. Its energy hasn't been tested against measurement."], "values": {"unscreened_plasma_energy_of_free_electrons_eV": 5.17, "least_unscreened_plasma_energy_over_polarisations_eV": 3.72, "polarisation_of_plasmon_and_onset": "across c", "lowest_plasmon_eV": 12.19, "interband_onset_eV": null, "reflectance_percent": {"450 nm": 60, "550 nm": 64, "633 nm": 66, "650 nm": 65}, "permittivity_at_633_nm": {"ε1": -10, "ε2": 16}, "interband_ε2": {"0.5 eV": 63, "0.75 eV": 44, "1 eV": 26, "1.25 eV": 20, "1.5 eV": 20, "2 eV": 15, "3 eV": 6.5, "5 eV": 5.7}, "plasmonic_quality_−ε1/ε2_at_633_nm": 0.63, "colour_CIELAB": {"L*": 84, "a*": 0, "b*": 4, "C*": 4}, "sunlight_absorbed_by_an_opaque_piece_percent": 32, "daylight_through_a_10_nm_film_percent": 30, "width_of_hyperbolic_range_eV": 0.0, "absorption_of_a_small_sphere_in_water_um2_per_um3": {"400 to 700 nm": 25, "700 to 1350 nm": 5.2}, "mean_interband_ε2_from_800_to_2500_nm": 32}, "structure": {"cell": {"a": 4.429, "c": 10.729}, "sites": [["Sr", "2g", 0, 0.5, 0.2474], ["Au", "1a", 0, 0, 0], ["Au", "2g", 0, 0.5, 0.6292], ["Zn", "1b", 0.5, 0.5, 0], ["Al", "1c", 0.5, 0.5, 0.5], ["Al", "1d", 0, 0, 0.5], ["Al", "2g", 0, 0.5, 0.8709]], "relaxed_in": "r²SCAN", "starting_structure": "a calculated one from the Alexandria database"}, "ground_state": {"method": "r²SCAN", "program": "dft", "energy_above_hull_meV_per_atom": 0, "magnetic_order": "none"}, "notes_on_the_results": {"notes": ["The free electrons' plasma energy is 5.17 eV (5.8 across c and 3.7 along c). The plasmon is given for light polarised across c, where the crystal conducts best. With the transitions between bands, the lowest plasmon lies at 12.19 eV, where that polarisation's ε₁ rises through zero and ε₂, with the free electrons' part, is 1.0.", "For light polarised across c, the ε₂ of the transitions between bands is already over 1 at 0.3 eV, the lowest energy that is looked at, so no onset is given. A clear window, in which it stays under 1 just above the plasmon, is looked for only where the plasmon lies under 5 eV.", "At 633 nm, by axis, ε is −7.9 + 17i across c and −15 + 14i along c. Depending on the polarisation, it reflects 62% across c and 73% along c, a contrast of 11 points.", "The absorption of a small sphere of it in water has no strong, clear peak between 0.5 and 5 eV, but rises to 86 μm² per μm³ by 5 eV. The sphere's plasmon needs ε₁ near −3.5 and a small ε₂.", "From 3.57 eV to 4.41 eV, ε₁ is negative for one polarisation and positive for another, and that is the widest of several such stretches. But to count as hyperbolic it has to be larger in size than ε₂ in both, and no such range is 0.05 eV wide. Within that stretch it comes nearest at 3.80 eV, where ε is −2.2 + 6.5i across c and 1.5 + 6.6i along c."]}, "run_times": {"this_property": ["r²SCAN single point with independent-particle optics (10 atoms, 294 k-points, 71 empty bands, k·p interpolation between the k-points): 26 min on 4 vCPUs (AMD EPYC)."]}}